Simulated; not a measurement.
{"formula": "Ni3C", "space_group": "R-3c", "property": "pair of antisites", "of": {"defect": "C and Ni on each other's sites", "charge": 0}, "method": {"name": "r²SCAN supercell, relaxed in a fixed cell", "program": "dft", "known_error": "It wasn't checked against measurement; in seven tests a larger cell changed it by up to 0.34 eV, and may change it by more where the two atoms aren't neighbours or leave their sites."}, "notes": ["DFT relaxed at least one pair, and any others may have been relaxed only by a learned potential (PET-OMat)."], "structure": {"cell": {"a": 4.552, "c": 12.815}, "sites": [["Ni", "18e", 0.3274, 0, 0.25], ["C", "6b", 0, 0, 0]], "relaxed_in": "r²SCAN", "starting_structure": "a calculated one from the Materials Project"}, "values": {"energy_to_exchange_two_nearby_atoms_eV": null}, "ground_state": {"method": "r²SCAN", "program": "dft", "energy_above_hull_meV_per_atom": 76, "magnetic_order": "none"}, "notes_on_the_results": {"notes": ["Its energy isn't settled. No pair that was calculated stays exchanged: on relaxing, an atom goes back to its own site, or to another site of its element, or a like atom takes the site that it left."]}, "run_times": {"this_property": ["The learned potential PET-OMat, relaxations of a supercell with an antisite pair, 2 runs (96 atoms): 49 s (1 defect position) and 2.2 min (2 defect positions) on 16 vCPUs (Intel Xeon).", "r²SCAN relaxation in a fixed cell, 3 runs (96 atoms, 3×3×3 k-mesh): from 4.7 min (5 steps) to 8.2 min (10 steps) on 16 vCPUs (AMD EPYC), summing to 18 min.", "r²SCAN single point, 7 runs: from 42 s (8 atoms, 2,160 k-points) to 8.2 min (96 atoms, 3×3×3 k-mesh, spin-polarised) on 16 vCPUs (AMD EPYC), summing to 41 min.", "r²SCAN single point (8 atoms, 324 k-points): 13 s on 4 vCPUs (AMD EPYC).", "Together these used 17 vCPU-hours.", "Its runs, timed or not, include those on the perfect crystal."]}}